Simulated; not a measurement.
{"formula": "HfTa2Si2", "space_group": "P4/mbm", "property": "orbital make-up of the electronic states", "method": {"name": "r²SCAN, with Löwdin's projections of the states", "program": "our DFT code", "known_error": "In our tests on 61 crystals, our DFT code and VASP agreed within 0.05 eV on a centre and 1 point on a share nine times in ten, but another choice of orbitals often changes a share by 10 to 60% of itself, and typically moves a centre by 0.1 eV, or by 0.3 for an early metal's d and 0.7 for a metal's p."}, "notes": ["Our DFT code projects the states on free atoms' orbitals, made orthogonal by Löwdin's method, and our own script averages over energy, so counts and shares are approximate.", "A shell's centre is the mean energy of the middle 80% of its filled states, over all its element's atoms, and its marks are the means around their 10% and 90% points. Its count includes its share of the bonds, so a formally empty shell has one too.", "Energies are from the Fermi level, and states are counted down to −17 eV. A shell may have gaps between its marks, so its centre is a mean and needn't be a level. Weight in a distant band can pull a mark far out, and the centre too.", "Densities of states are of both spins, and are converged to about 5%, except beside narrow peaks and in dips. Those at the Fermi level are averaged over about 0.1 eV, so beside a steep edge they take in its tail.", "The rest of the states lies in shells that aren't named, such as most elements' outer s, or in no orbital, as between the atoms. Most metals' empty p shells aren't projected on, so their neighbours' counts and shares take in part of that weight.", "These states are calculated without spin–orbit coupling, which would split Hf 5d and Ta 5d."], "structure": {"cell": {"a": 6.821, "c": 3.485}, "sites": [["Hf", "2a", 0, 0, 0], ["Ta", "4h", 0.1705, 0.6705, 0.5], ["Si", "4g", 0.3747, 0.8747, 0]], "relaxed_in": "r²SCAN", "starting_structure": "a calculated one from the Open Quantum Materials Database"}, "values": {"filled_shells": {"Hf 5d": {"electrons_per_atom": 3.2, "centre_eV": -2.72, "lower_mark_eV": -6.7, "upper_mark_eV": -0.9}, "Ta 5d": {"electrons_per_atom": 4.2, "centre_eV": -2.94, "lower_mark_eV": -6.8, "upper_mark_eV": -1.0}, "Si 3p": {"electrons_per_atom": 2.9, "centre_eV": -4.45, "lower_mark_eV": -7.8, "upper_mark_eV": -2.2}}, "states_at_the_fermi_level_per_eV_per_atom": 0.21, "mean_states_per_eV_per_atom_in_ranges_from_the_fermi_level": {"−1.5 to 0 eV": 0.42, "−0.3 to 0 eV": 0.19, "0 to 0.3 eV": 0.23, "0 to 1.5 eV": 0.55}, "shares_at_the_fermi_level_percent": {"Ta 5d": 55, "Hf 5d": 30, "Si 3p": 9, "the rest": 6}, "states_at_the_fermi_level_per_eV_per_atom_of_its_element": {"Hf 5d": 0.32, "Ta 5d": 0.29, "Si 3p": 0.045}}, "ground_state": {"method": "r²SCAN", "program": "our DFT code", "energy_above_hull_meV_per_atom": 65, "magnetic_order": "none"}, "notes_on_the_results": {"notes": ["Within 1.5 eV of the Fermi level the density of states, per eV and atom and averaged over about 0.1 eV, is highest (0.88) at −1.40 eV. Within 1.5 eV of the Fermi level it is lowest (0.18) at −0.20 eV."]}, "run_times": {"this_property": ["Our DFT code, r²SCAN single point with density of states (10 atoms, 250 k-points, 1,900-point k-mesh for the density of states): 11 s on 16 vCPUs (AMD EPYC)."]}}